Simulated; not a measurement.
{"formula": "YCo3B2", "space_group": "P6/mmm", "property": "relaxed structure and ground state", "method": {"name": "B3LYP", "program": "dft", "in_general": "The crystal is relaxed with density functional theory in a plane-wave PAW code, using B3LYP, a hybrid functional that was fitted to molecules, with a fifth of exact exchange, with spin. DFT starts from a learned potential's guess (PET-MAD or PET-OMat) where that lies near the starting structure, and from the starting structure too where the guess goes far. A few collinear magnetic orders are tried wherever a moment survives, and the relaxation keeps the starting symmetry unless such an order lowers it. All this is at 0 K, for perfectly ordered crystals, without zero-point energy, spin–orbit coupling, a Hubbard U or long-range dispersion forces. Here r²SCAN relaxes each crystal first and searches its magnetic orders. B3LYP then relaxes it again on a coarser k-mesh, and its energy is corrected to the usual mesh by the change that r²SCAN shows between the two. In HSE06, where we tested it, that leaves an error of about 2 meV per atom in an insulator, and up to 20 in a metal. Where both functionals give a crystal no moments and a gap of over 0.15 eV, and r²SCAN shows that the coarser mesh displaces its structure, that is corrected in the same way.", "caveats": ["In a magnetic alloy or element, B3LYP has several states of the d orbitals, and one of lower symmetry may lie below this one. In our tests in HSE06 one did in four of eight such metals, by 0.04 to 0.21 eV per atom. Opposed spins can themselves lower the symmetry and reach such a state, so the difference between the two orders may be off by as much.", "The hcp Co that was compared keeps the crystal's symmetry. In our tests in HSE06, a state of its d orbitals with lower symmetry lay up to 0.11 eV per atom below that, though still above fcc Co."]}, "notes": ["In a magnetic alloy or element, B3LYP has several states of the d orbitals, and one of lower symmetry may lie below this one. In our tests in HSE06 one did in four of eight such metals, by 0.04 to 0.21 eV per atom. Opposed spins can themselves lower the symmetry and reach such a state, so the difference between the two orders may be off by as much.", "B3LYP began from r²SCAN's result, and ran on a coarser k-mesh. Its energy is corrected to the usual mesh by the change that r²SCAN shows between the two, which in a metal leaves it uncertain by 5 to 20 meV per atom.", "The hcp Co that was compared keeps the crystal's symmetry. In our tests in HSE06, a state of its d orbitals with lower symmetry lay up to 0.11 eV per atom below that, though still above fcc Co."], "structure": {"cell": {"a": 5.112, "c": 2.957}, "sites": [["Y", "1a", 0, 0, 0], ["Co", "3g", 0.5, 0, 0.5], ["B", "2c", "1/3", "2/3", 0]], "relaxed_in": "B3LYP", "starting_structure": "a measured one from the Crystallography Open Database", "before_relaxation": {"space_group": "P6/mmm", "cell": {"a": 5.051, "c": 3.035}, "sites": [["Y", "1a", 0, 0, 0], ["Co", "3g", 0.5, 0, 0.5], ["B", "2c", "1/3", "2/3", 0]]}}, "values": {"volume_Å3_per_atom": 11.15, "density_g_per_cm3": 7.13, "formation_energy_eV_per_atom": -0.291, "band_gap_eV": 0.0, "magnetic_order": "antiferromagnetic", "net_spin_moment_μB_per_formula_unit": 0.0, "largest_atomic_spin_moment_μB": 0.96}, "measured": ["Measured at an unlisted temperature: a = 5.051 Å and c = 3.035 Å (Ido et al., Journal of Applied Physics, 1994; COD 1510628). The relaxed volume is 0.2% smaller."], "notes_on_the_results": {"notes": ["Relaxed YCo₃B₂: space group P6/mmm, 6 atoms in the primitive cell, 11.15 Å³ per atom, 7.13 g/cm³", "Neighbours: Y has 6 B at 2.95 Å, 12 Co at 2.95 Å and 2 Y at 2.96 Å. Co has 4 B at 2.09 Å, 4 Co at 2.56 Å and 4 Y at 2.95 Å. B has 6 Co at 2.09 Å and 3 Y at 2.95 Å [BCo₆Y₃ tricapped trigonal prism].", "Formation energy: −0.291 eV per atom, from hcp Y (space group P6_3/mmc, antiferromagnetic in the lowest state that our search found in B3LYP, unlike the real metal), ferromagnetic fcc Co (space group Fm-3m; B3LYP puts this form 191 meV per atom lower than hcp Co) and α-rhombohedral B (space group R-3m).", "Magnetism: antiferromagnetic, with no net moment. Spins are opposed in 2/3 of the Co–Co pairs at 2.56 Å and in none at 2.96 Å. The spins form (110) layers 1.3 Å apart, two up and two down. The moments within atomic spheres, whose radii are about 0.4 of each atom's shortest bond and so grow with it, are Y ±0.04; Co ±0.96 and ±0.90 μB. r²SCAN searched the magnetic orders from nine collinear starts, and its best with opposed spins was then relaxed in B3LYP, as were parallel spins. In B3LYP it lies 57 meV per Co below them, give or take 40 on these k-meshes. In r²SCAN itself, the best order with opposed spins lies 16.4 meV per Co below parallel spins.", "r²SCAN had relaxed the crystal to 10.75 Å³ per atom.", "Band gap (B3LYP): none, so it is a metal."]}, "run_times": {"this_calculation": ["r²SCAN single point, 13 runs: from 4 s (6 atoms, 588 k-points, light settings) to 30 s (12 atoms, 288 k-points, spin-polarised, light settings) on 4 vCPUs, summing to 2.9 min.", "r²SCAN single point, 3 runs (12 atoms, spin-polarised): from 13 s (850 k-points) to 15 s (616 k-points) on 16 vCPUs (AMD EPYC), summing to 41 s.", "r²SCAN relaxation, 2 runs (spin-polarised): 18 s (6 atoms, 768 k-points, 6 steps) and 5.7 min (12 atoms, 850 k-points, 5 steps) on 4 vCPUs.", "r²SCAN single point, 4 runs (12 atoms, spin-polarised, light settings): from 19 s (294 k-points) to 73 s (288 k-points) on 4 vCPUs (AMD EPYC), summing to 3.2 min.", "B3LYP single point, 6 runs (spin-polarised): from 1.8 min (6 atoms, 324 k-points) to 20 min (12 atoms, 162 k-points) on 16 vCPUs, summing to 43 min.", "B3LYP relaxation, 2 runs (spin-polarised): 3.7 min (6 atoms, 324 k-points, 5 steps) and 25 min (12 atoms, 162 k-points, 6 steps) on 16 vCPUs (AMD EPYC).", "Together these used 20 vCPU-hours."]}}